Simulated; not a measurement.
{"formula": "KCu2VS4", "space_group": "Ama2", "property": "spin–orbit splittings at the band edges", "method": {"name": "r²SCAN with spin–orbit coupling", "program": "dft", "known_error": "In our tests on 11 semiconductors with no atom heavier than tellurium, r²SCAN's split-off energies were typically 5% under the measured ones (in Carrier and Wei, arXiv:cond-mat/0403409), while its gaps are usually too narrow, and its spin splittings have had only one test against measurement (Sakano et al., arXiv:1205.3005)."}, "notes": ["The bands, and so the gap, were made self-consistent with spin–orbit coupling, with no atom moved.", "Coordinates of k are in the reciprocal axes of the conventional cell.", "The remaining notes are on the crystal's structure and ground state.", "r²SCAN puts Cu's and Ag's filled d levels too high, so such a compound's gap is typically 0.6 to 1.1 eV too narrow, and can close."], "caution": "Some of these results are doubtful; see the notes after them.", "values": {"r²SCAN_gap_without_the_coupling_eV": 1.25, "r²SCAN_gap_with_the_coupling_eV": 1.24, "valence_top_at": "zone-boundary point k = (0, 0.5, 0.5)", "conduction_bottom_at": "near k = (0.08, 0, 0)", "valence_spin_splitting_meV": 0, "valence_spin_splitting_coefficient_α_eV_Å": 0.06, "conduction_spin_splitting_meV": 3, "conduction_spin_splitting_coefficient_α_eV_Å": "under 0.05"}, "structure": {"cell": {"a": 7.345, "b": 17.975, "c": 5.368}, "sites": [["K", "4b", 0.25, 0.1822, 0], ["Cu", "4a", 0, 0, 0.2585], ["Cu", "4b", 0.25, 0.393, 0.2407], ["V", "4b", 0.25, 0.3906, 0.741], ["S", "4b", 0.25, 0.2938, 0.5049], ["S", "4b", 0.25, 0.4923, 0.5063], ["S", "8c", 0.0072, 0.3915, 0.976]], "relaxed_in": "r²SCAN", "starting_structure": "a calculated one from the Materials Project"}, "ground_state": {"method": "r²SCAN", "program": "dft", "energy_above_hull_meV_per_atom": 0, "magnetic_order": "none"}, "notes_on_the_results": {"notes": ["r²SCAN's gap with the coupling, 1.24 eV, is well under HSE06's with spin–orbit coupling, 2.10, which can make the spin splittings many times too large.", "Without the coupling, the valence edge at the zone-boundary point k = (0, 0.5, 0.5) has three levels within 167 meV. With it, the second pair of levels there lies 122 meV lower than the first, and the third 175 meV lower. The closest fit to one threefold level has a split-off energy of 40 meV. That doesn't count as a value, since unrelated levels can fit so small an energy by chance.", "Without the coupling, the conduction edge isn't a threefold level that lies clear of the other bands, so it gets no split-off energy.", "Spins at the valence edge: the band's two branches lie within 1 meV of each other. Near the zone-boundary point k = (0, 0.5, 0.5) they part by 2αk, with a linear coefficient α of 0.06 eV Å along [1 0 0] and next to nothing across it. The spins keep mostly to one axis, roughly along [0 1 3]. Their component along it makes up 94% of their squared length, with each direction of k weighted by its splitting squared. The points that are equivalent to it, or nearly, have other axes, and over them all the share is 59%. Rashba's pattern makes up 67% of the spins' squared length, with the same weights.", "Spins at the conduction edge: the band's two branches lie 2.9 meV apart. The edge lies 0.071 Å⁻¹ from Γ, where time reversal makes them meet, and under 1 meV lower than the band there. Near Γ they have no splitting that is linear in k, or one with a coefficient under 0.05 eV Å. The fit gives about 0.020, which is too small to be resolved here."]}, "run_times": {"this_property": ["r²SCAN+SOC single point with band energies (16 atoms, 36 k-points, with a search for the band edges over many further k-points): 93 s on 16 vCPUs (AMD EPYC)."]}}